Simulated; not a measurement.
{"material": "amorphous SiO₂/largely crystalline HfO₂ with an oxide layer of 75% Y and 25% Ga", "family": "dipole layers between amorphous silica and largely crystalline hafnia", "design": {"dopant": "Ga", "codopant": "Y", "share": 75}, "added_cations_1e14_per_cm2": {"Ga": 1.81, "Y": 5.44}, "method": "Learned potentials made this structure. NEP89 quenched the two films, and PET-MAD relaxed them, and then, with every mass set to 25 u, melted the middle of the stack at 5000 K, held it at 3200 K for 4.5 ps, cooled it to 1400 K in 9 ps and then to 100 K, and relaxed it. r²SCAN at 500 eV (PAW, Γ point, dipole correction) then relaxed it for up to 12 steps, towards 0.12 eV/Å. Atoms tagged 0 stayed where the potentials put them, and those tagged 2 moved as one body. The undoped stacks' and crystalline oxides' values were calculated beforehand in the DFT code, with the same PAW files. A threshold shift is the vacuum step of a blank, which is the same stack with a layer of HfO₂, less this stack's.", "check_against_measurements": "This method missed its check: for six elements, differences between mean shifts were 0.32 V off, where 0.25 was allowed and predicting no change gives 0.44. That supports a large change's direction, and not its size. The other quantities are unchecked. No measured shift was compared for Ga. Measured with Y alone, in other stacks: −0.14 V for 0.1 nm of its oxide, and −0.22 V for 0.7 nm (Zheng et al., IEEE Transactions on Electron Devices, 2022).", "limits": "There is no silicon channel, gate metal or fixed charge, and the layer was put at the interface by hand. The potentials have no explicit long-range electrostatics. PET-MAD's energies favour large dipoles more than r²SCAN's do, so it probably exaggerates differences between layers. The slab's free faces can set its gap. The melt's height is fixed by an assumed volume for each oxide, which the added thickness mostly repeats.", "note": "This is one small glass. Its step scatters from glass to glass by 0.6 to 1.2 V, depending on the layer, so only the mean of many is a prediction. A state's shares are as the DFT code divides it among the atoms, and another division would give other shares.", "zero_of_the_shifts": "The blank only adds HfO₂ to HfO₂, which should shift nothing, yet its vacuum step lies 0.26 ± 0.05 V from that of the stack with no layer, for an unknown cause. So the zero of these shifts is unsure by about that much, and those from the blank were mostly more negative than the measured ones. This layer's mean shift is negative from the blank and positive from the stack with no layer, so the calculation doesn't show which way it moves a threshold.", "threshold_shift_of_all_cells_V": {"mean": -0.229, "standard_error": 0.067, "cells": 128, "mean_from_the_stack_with_no_layer": 0.036}, "r2SCAN": {"vacuum_step_hafnia_less_silica_eV": -0.633, "slab_gap_eV": 3.868, "highest_filled_state_shares": {"Si": 0.0, "O": 0.95, "Hf": 0.04, "Y": 0.0, "Ga": 0.01}, "lowest_empty_state_shares": {"Si": 0.33, "O": 0.62, "Hf": 0.03, "Y": 0.01, "Ga": 0.01}, "threshold_shift_V": -1.389, "largest_force_left_eV_per_angstrom": 0.052, "dopants": {"Ga": {"effective_coordination_number": 3.83, "oxygen_bond_angstrom": 1.84, "share_of_its_oxygens_on_Si": 0.25, "share_of_its_oxygens_on_Hf": 0.75}, "Y": {"effective_coordination_number": 5.83, "oxygen_bond_angstrom": 2.285, "share_of_its_oxygens_on_Si": 0.23, "share_of_its_oxygens_on_Hf": 0.84}}, "Si_O_Si_bridges": 41, "oxygens_on_one_Si": 13, "O_O_bonds": 0}, "structure_from_the_learned_potentials": {"cell_angstrom": [10.5, 10.5, 29.0], "elements": "Si O Si O Si O Si Si O O O Si O Si O O O Si O O O O Si O Si O O O O Si O O O O O O Si Si Si Si Si O O O O O Si O O O O O O O O O Si O O O Si Si O O O Si O Si O O Si Si O O Hf Hf O O Hf O Hf O O O O Hf Hf O Hf O Hf O O Hf O O O O O Hf O Hf O O O O Hf O O O O Hf O O Hf O O Hf Hf O O Hf O Hf Hf O Hf O O O Hf O O O Hf O O O O O O Hf Hf O O O Y Ga O O O Y O Y Y O O O Ga Y O Y O O", "tags": "01010000111111011111110110011001001011101000011110000010000101001101001012122112212112211222111221112121111122121111221112221212122122122212122211111111111111111111", "positions_angstrom": [[3.743, 9.258, 7.278], [5.027, 3.78, 11.275], [0.996, 9.025, 6.437], [3.226, 2.029, 10.543], [5.669, 6.847, 7.444], [3.729, 0.395, 7.492], [1.188, 6.043, 6.117], [9.689, 3.949, 5.886], [8.678, 8.728, 12.622], [7.446, 5.238, 18.947], [10.043, 6.547, 11.689], [8.577, 0.34, 9.09], [1.787, 6.969, 9.829], [2.816, 5.891, 10.488], [6.398, 7.084, 8.869], [8.085, 8.679, 15.698], [5.372, 3.263, 17.982], [8.702, 7.12, 12.367], [0.172, 4.606, 9.942], [8.392, 0.416, 10.685], [5.927, 5.888, 12.468], [1.26, 9.362, 10.591], [3.985, 4.706, 6.239], [1.916, 5.324, 11.743], [3.772, 1.328, 11.912], [5.349, 4.508, 5.313], [6.988, 3.467, 7.146], [10.04, 4.01, 12.39], [3.153, 10.345, 12.06], [10.188, 5.199, 8.552], [9.614, 4.097, 7.513], [0.689, 0.107, 12.966], [8.946, 6.193, 8.836], [3.477, 3.138, 6.477], [4.226, 6.688, 10.771], [4.702, 2.614, 8.559], [5.456, 4.332, 12.805], [1.619, 8.134, 14.625], [4.101, 3.262, 9.968], [4.295, 1.884, 7.174], [0.294, 5.076, 11.504], [2.595, 9.152, 6.129], [4.532, 5.652, 7.489], [8.241, 4.316, 5.18], [0.747, 9.041, 8.047], [3.212, 4.578, 9.603], [5.677, 7.053, 11.402], [8.363, 9.012, 8.961], [5.778, 8.619, 11.641], [8.18, 1.117, 6.142], [0.695, 7.567, 5.77], [9.844, 1.242, 8.152], [0.072, 10.287, 5.948], [0.232, 5.026, 5.3], [1.907, 8.296, 13.022], [2.716, 5.594, 5.714], [6.854, 4.629, 5.995], [5.634, 1.477, 6.362], [7.288, 1.22, 8.553], [6.606, 3.525, 13.599], [9.772, 1.103, 6.5], [0.687, 0.396, 14.579], [5.046, 8.304, 6.942], [3.22, 8.6, 8.671], [7.603, 7.05, 10.958], [7.97, 7.429, 9.304], [6.85, 6.189, 6.505], [1.718, 8.5, 9.287], [0.929, 5.877, 7.728], [10.278, 2.436, 5.702], [1.724, 9.638, 12.125], [7.044, 1.832, 7.057], [8.431, 2.549, 18.665], [3.054, 3.078, 21.807], [6.074, 6.814, 19.27], [1.805, 6.57, 23.393], [5.908, 4.825, 23.817], [9.101, 5.634, 16.252], [0.121, 10.133, 19.375], [0.659, 4.821, 23.82], [1.806, 3.072, 23.393], [0.218, 0.679, 17.587], [8.303, 3.072, 21.807], [2.021, 9.747, 18.815], [0.246, 7.417, 14.952], [9.717, 8.32, 22.289], [7.055, 3.073, 23.394], [4.314, 6.347, 17.774], [0.915, 3.213, 19.594], [0.661, 8.321, 23.814], [4.468, 8.324, 22.289], [5.582, 10.074, 22.004], [6.236, 5.105, 15.952], [4.444, 6.032, 15.628], [5.626, 7.518, 14.98], [0.66, 1.323, 23.816], [8.302, 6.576, 21.807], [0.05, 1.426, 20.243], [2.187, 4.823, 19.792], [3.768, 4.312, 18.441], [3.102, 4.826, 23.765], [6.826, 10.305, 11.884], [0.331, 6.569, 22.004], [3.906, 2.083, 15.842], [6.196, 1.109, 20.138], [1.55, 7.03, 18.206], [3.255, 8.229, 18.321], [0.27, 4.074, 17.865], [0.333, 3.073, 22.003], [3.052, 10.072, 21.806], [6.955, 10.434, 13.825], [9.718, 4.821, 22.29], [4.937, 4.871, 20.082], [6.635, 7.571, 17.47], [8.788, 4.323, 17.788], [6.876, 0.847, 16.592], [8.352, 1.326, 23.765], [1.804, 10.071, 23.39], [8.749, 1.161, 17.224], [10.1, 4.923, 20.153], [2.536, 2.557, 18.6], [9.718, 1.323, 22.289], [5.91, 1.323, 23.819], [7.054, 6.574, 23.392], [7.456, 6.777, 15.766], [3.102, 8.323, 23.764], [0.933, 6.417, 20.0], [3.102, 1.325, 23.758], [10.37, 8.224, 20.167], [8.349, 4.824, 23.762], [4.468, 4.824, 22.29], [8.437, 3.026, 16.15], [8.353, 8.323, 23.765], [8.302, 10.074, 21.808], [2.652, 3.249, 14.714], [5.582, 3.073, 22.005], [3.053, 6.573, 21.807], [5.911, 8.326, 23.816], [3.033, 4.605, 16.406], [0.329, 10.072, 22.003], [1.382, 1.685, 15.198], [4.47, 1.323, 22.288], [7.056, 10.073, 23.394], [5.581, 6.575, 22.002], [9.615, 0.415, 15.016], [1.597, 9.685, 15.256], [5.97, 9.459, 16.073], [7.196, 10.107, 20.086], [4.243, 4.622, 13.97], [8.603, 10.292, 18.808], [8.27, 6.3, 13.693], [9.125, 4.201, 14.266], [6.917, 8.334, 20.108], [2.513, 0.818, 17.12], [5.999, 2.797, 15.866], [4.317, 7.991, 19.92], [2.749, 7.249, 15.408], [4.053, 9.58, 17.094], [8.565, 9.606, 14.255], [0.96, 5.802, 16.297], [0.86, 4.286, 14.779], [6.592, 3.177, 19.867], [5.367, 1.053, 11.735], [3.301, 2.266, 13.114]]}, "structure_after_r2SCAN": {"cell_angstrom": [10.5, 10.5, 29.0], "elements": "Si O Si O Si O Si Si O O O Si O Si O O O Si O O O O Si O Si O O O O Si O O O O O O Si Si Si Si Si O O O O O Si O O O O O O O O O Si O O O Si Si O O O Si O Si O O Si Si O O Hf Hf O O Hf O Hf O O O O Hf Hf O Hf O Hf O O Hf O O O O O Hf O Hf O O O O Hf O O O O Hf O O Hf O O Hf Hf O O Hf O Hf Hf O Hf O O O Hf O O O Hf O O O O O O Hf Hf O O O Y Ga O O O Y O Y Y O O O Ga Y O Y O O", "tags": "01010000111111011111110110011001001011101000011110000010000101001101001012122112212112211222111221112121111122121111221112221212122122122212122211111111111111111111", "positions_angstrom": [[3.743, 9.258, 7.278], [5.123, 3.743, 11.163], [0.996, 9.025, 6.437], [3.226, 2.045, 10.493], [5.669, 6.847, 7.444], [3.729, 0.395, 7.492], [1.188, 6.043, 6.117], [9.689, 3.949, 5.886], [8.811, 8.731, 12.515], [7.613, 5.203, 18.748], [10.132, 6.521, 11.606], [8.603, 0.352, 9.06], [1.81, 6.96, 9.812], [2.848, 5.894, 10.473], [6.398, 7.084, 8.869], [8.29, 8.661, 15.539], [5.585, 3.242, 17.733], [8.808, 7.122, 12.284], [0.23, 4.577, 9.896], [8.489, 0.416, 10.65], [6.077, 5.826, 12.31], [1.248, 9.373, 10.529], [3.985, 4.706, 6.239], [1.97, 5.295, 11.718], [3.888, 1.263, 11.76], [5.349, 4.508, 5.313], [6.988, 3.467, 7.146], [10.094, 3.947, 12.291], [3.285, 10.274, 11.854], [10.188, 5.199, 8.552], [9.614, 4.097, 7.513], [0.857, 0.121, 12.856], [8.946, 6.193, 8.836], [3.477, 3.138, 6.477], [4.25, 6.689, 10.773], [4.702, 2.614, 8.559], [5.614, 4.274, 12.662], [1.772, 8.064, 14.459], [4.112, 3.276, 9.938], [4.295, 1.884, 7.174], [0.357, 5.038, 11.457], [2.595, 9.152, 6.129], [4.532, 5.652, 7.489], [8.241, 4.316, 5.18], [0.747, 9.041, 8.047], [3.237, 4.595, 9.57], [5.728, 7.041, 11.343], [8.354, 9.028, 8.893], [5.835, 8.601, 11.594], [8.18, 1.117, 6.142], [0.695, 7.567, 5.77], [9.844, 1.242, 8.152], [0.072, 10.287, 5.948], [0.232, 5.026, 5.3], [2.052, 8.265, 12.863], [2.716, 5.594, 5.714], [6.854, 4.629, 5.995], [5.634, 1.477, 6.362], [7.288, 1.22, 8.553], [6.77, 3.457, 13.422], [9.772, 1.103, 6.5], [0.851, 0.363, 14.47], [5.046, 8.304, 6.942], [3.22, 8.6, 8.671], [7.695, 7.099, 10.909], [7.991, 7.449, 9.274], [6.85, 6.189, 6.505], [1.719, 8.484, 9.27], [0.929, 5.877, 7.728], [10.278, 2.436, 5.702], [1.837, 9.625, 12.013], [7.044, 1.832, 7.057], [8.662, 2.523, 18.519], [3.19, 3.015, 21.5], [6.248, 6.751, 19.078], [1.941, 6.507, 23.086], [6.045, 4.762, 23.51], [9.31, 5.608, 16.16], [0.324, 10.049, 19.124], [0.795, 4.758, 23.513], [1.942, 3.01, 23.086], [0.432, 0.616, 17.358], [8.44, 3.009, 21.501], [2.222, 9.656, 18.574], [0.418, 7.304, 14.748], [9.853, 8.257, 21.982], [7.192, 3.01, 23.087], [4.527, 6.285, 17.536], [1.165, 3.12, 19.352], [0.797, 8.258, 23.507], [4.604, 8.262, 21.982], [5.719, 10.011, 21.697], [6.446, 5.085, 15.712], [4.664, 6.005, 15.411], [5.834, 7.499, 14.8], [0.797, 1.26, 23.509], [8.439, 6.513, 21.5], [0.278, 1.346, 19.974], [2.387, 4.763, 19.537], [3.965, 4.251, 18.191], [3.238, 4.763, 23.459], [6.919, 10.273, 11.791], [0.467, 6.506, 21.697], [4.122, 2.037, 15.686], [6.328, 1.033, 19.808], [1.759, 6.961, 17.955], [3.453, 8.163, 18.043], [0.552, 3.921, 17.6], [0.47, 3.01, 21.696], [3.188, 10.009, 21.499], [7.075, 10.443, 13.714], [9.854, 4.758, 21.983], [5.106, 4.817, 19.829], [6.791, 7.575, 17.297], [9.072, 4.311, 17.727], [7.106, 0.819, 16.408], [8.489, 1.263, 23.458], [1.94, 10.008, 23.084], [8.97, 1.155, 17.039], [10.277, 4.876, 19.796], [2.799, 2.471, 18.403], [9.854, 1.26, 21.983], [6.046, 1.26, 23.512], [7.19, 6.511, 23.085], [7.668, 6.756, 15.658], [3.239, 8.26, 23.457], [1.171, 6.364, 19.751], [3.238, 1.262, 23.452], [10.542, 8.142, 19.877], [8.486, 4.761, 23.455], [4.604, 4.761, 21.983], [8.633, 3.026, 16.037], [8.489, 8.26, 23.459], [8.438, 10.011, 21.501], [2.845, 3.19, 14.571], [5.718, 3.01, 21.698], [3.189, 6.51, 21.5], [6.047, 8.263, 23.509], [3.23, 4.564, 16.194], [0.465, 10.009, 21.697], [1.6, 1.622, 15.07], [4.606, 1.26, 21.981], [7.192, 10.01, 23.088], [5.718, 6.512, 21.695], [9.77, 0.443, 14.863], [1.706, 9.601, 15.109], [6.167, 9.445, 15.901], [7.354, 10.048, 19.794], [4.402, 4.575, 13.792], [8.802, 10.247, 18.574], [8.385, 6.289, 13.594], [9.259, 4.174, 14.186], [7.083, 8.282, 19.895], [2.743, 0.748, 16.938], [6.224, 2.743, 15.669], [4.477, 7.947, 19.668], [2.939, 7.211, 15.219], [4.238, 9.53, 16.839], [8.714, 9.636, 14.121], [1.172, 5.712, 16.098], [1.041, 4.199, 14.589], [6.757, 3.104, 19.607], [5.474, 1.006, 11.51], [3.519, 2.149, 13.02]]}, "run_times": ["melt and quench of 2 cells with the learned potential PET-MAD, 64 runs (164 atoms): 2,831 to 5,038 s each on 4 vCPUs (AMD EPYC, Intel Xeon).", "r²SCAN relaxation, 128 runs (164 atoms): 103 to 878 s each on 16 vCPUs (AMD EPYC, Intel Xeon).", "HSE06 single point, 4 runs (164 atoms): 434 to 702 s each on 16 vCPUs (AMD EPYC, Intel Xeon)."]}